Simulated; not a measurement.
{"formula": "Ca2NpO5", "space_group": "Cmcm", "property": "band gap", "method": {"name": "HSE06, without phonons or spin–orbit coupling", "program": "dft", "known_error": "We have no test on such magnets, and in our tests on four magnetic dioxides of actinides HSE06 missed the measured gap by 0.3 eV on average."}, "notes": ["HSE06's band edges were sought on its k-mesh, at points where the ground state's bands lie at or near their edges, and where its own levels pointed to a narrower gap. So a place that symmetry doesn't fix is usually taken from those bands, and is only rough.", "Spin–orbit coupling, which is left out, splits a partly filled f shell, and may change this gap markedly.", "Coordinates of k are in the reciprocal axes of the conventional cell.", "The remaining notes are on the crystal's structure and ground state.", "A partly filled 5f shell has several states in r²SCAN, and a calculation can end in one that is up to 0.1 eV per atom above the lowest, with another gap and another ranking of the magnetic orders.", "The ground state's moments on neptunium are the spins alone, without the orbital moments that spin–orbit coupling brings. The real moments on neptunium, and their order, may be quite different, or they may vanish.", "r²SCAN puts the filled 5f levels of neptunium too high and the empty ones too low, so the real gap may be much wider than r²SCAN's, as it was by 1.5 to 2 eV in our tests of three dioxides.", "r²SCAN can choose the wrong magnetic order, or give one to a crystal that really has none."], "caution": "The crystal's structure or ground state is in some doubt; see the notes after the results.", "values": {"band_gap_eV": 3.88, "gap_type": "indirect", "valence_top_at": "Γ", "conduction_bottom_at": "near k = (0.28, 0, 0.5)", "least_direct_gap_eV": 3.99, "least_direct_gap_at": "zone-boundary point k = (0.5, 0.5, 0.5)", "band_gap_with_spin_orbit_eV": null}, "structure": {"cell": {"a": 4.332, "b": 11.271, "c": 10.79}, "sites": [["Ca", "8f", 0, 0.1453, 0.0713], ["Np", "4c", 0, 0.8263, 0.25], ["O", "4c", 0, 0.2828, 0.25], ["O", "8f", 0, 0.0508, 0.6205], ["O", "8f", 0, 0.2892, 0.6033]], "relaxed_in": "r²SCAN", "starting_structure": "a calculated one from the Alexandria database"}, "ground_state": {"method": "r²SCAN", "program": "dft", "energy_above_hull_meV_per_atom": 30, "band_gap_eV": 1.83, "band_gap_with_spin_orbit_eV": 1.48, "magnetic_order": "antiferromagnetic", "kind_of_order_is_decided_in_this_method": false}, "notes_on_the_results": {"notes": ["HSE06 with spin–orbit coupling isn't set up here for magnets. The change that the coupling makes in r²SCAN would leave a gap of 3.52 eV, but what it does to this partly filled shell there needn't hold in HSE06.", "The remaining notes are on the crystal's structure and ground state.", "The crystal lies 30 meV per atom above another structure of this formula, one built by analogy in space group P2_1/c.", "The magnetic order is undecided, since the lowest states are too close to rank with confidence."]}, "run_times": {"this_property": ["HSE06 single point with band energies, 2 runs (16 atoms, 24 k-points, bands at 5 k-points, spin-polarised): 2.8 to 7.6 min each on 16 vCPUs (Intel Xeon).", "PBEsol+U single point, 2 runs (16 atoms, 12 k-points, spin-polarised): 12 to 13 s each on 4 vCPUs (Intel Xeon).", "PBEsol+U search for the lowest filling of the orbitals (16 atoms, 12 k-points, spin-polarised, light settings): 12 s on 4 vCPUs (Intel Xeon).", "Together these used 2.8 vCPU-hours."]}}